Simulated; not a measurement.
{"formula": "NiBrF2", "space_group": "R-3m", "property": "relaxed structure and formation energy", "method": {"name": "r²SCAN+U+rVV10 (U = 2.4 eV on Ni)", "program": "dft", "known_error": "On oxides and halides with a U in our tests, it missed measured formation enthalpies by 0.03 eV per atom and volumes by 2% on average; but in 131 F-rich crystals, r²SCAN+rVV10, mostly without a U, made every volume smaller than the measured one, by 6% on average. Its competing phases and elements may have used any of our builds. Put on one zero, their energies agreed within 0.13 meV per atom in nine of ten, but about one magnetic run in fifty ended in another state."}, "notes": ["A learned potential took the relaxation's first steps, and DFT finished it. No distortion of lower symmetry was looked for, except any that an order of spins or orbitals brings, so the crystal may be unstable against one.", "The hull is built from a list of measured and predicted phases of these elements, in the same method. Most of those were relaxed by a learned potential and then loosely by DFT, which in a few left the potential's cell as it was.", "The energies of the metals with a U, and of O₂, F₂ and Cl₂, each have a shift that is fitted to measured formation enthalpies.", "In our tests on fluorides of Cr and Co, the method favoured the metal's higher valence by about 0.2 eV per metal atom, which bears on the energy above the hull.", "The states at the Fermi level are averaged over about 0.1 eV.", "The formation energy is relative to Ni's fitted energy, solid Br₂ and F₂'s fitted energy.", "Our list of phases has no other structure of this formula, so none was compared.", "r²SCAN+U+rVV10 can choose the wrong magnetic order, or give one to a crystal that really has none."], "caution": "Some of these results are doubtful; see the notes after them.", "values": {"formation_energy_eV_per_atom": -1.502, "energy_above_hull_meV_per_atom": 218, "band_gap_eV": 0.0, "states_at_fermi_level_per_eV_per_atom": 0.28, "unenhanced_sommerfeld_coefficient_mJ_per_K2_per_mol_of_atoms": 0.65, "density_g_per_cm3": 4.24, "volume_Å3_per_atom": 17.29, "magnetic_order": "ferromagnetic", "kind_of_order_is_decided_in_this_method": false, "net_moment_μB_per_formula_unit": 2.0, "dimensions_of_bonding": 2, "is_polar": false, "nearest_neighbours_Å": {"Ni–F": 2.01, "Br–Br": 3.03}, "neighbours": {"Ni": "6 F at 2.01 Å [NiF₆ octahedron, angles 82 to 98°]", "Br": "6 Br at 3.03 Å", "F": "3 Ni at 2.01 Å"}, "shortest_distances_of_other_pairs_Å": {"Ni–Ni": 3.03}, "lowest_mixture_of_other_formulas": [{"formula": "NiF2", "space_group": "P4_2/mnm", "share_of_atoms": 0.75, "formation_energy_eV_per_atom": -2.294, "structure_is_from": "the Materials Project"}, {"formula": "Br2", "share_of_atoms": 0.25}], "energy_above_that_mixture_meV_per_atom": 218}, "structure": {"cell": {"a": 3.031, "c": 26.075}, "sites": [["Ni", "3a", 0, 0, 0], ["Br", "3b", 0, 0, 0.5], ["F", "6c", 0, 0, 0.3712]], "relaxed_in": "r²SCAN+U+rVV10 (U = 2.4 eV on Ni)", "before_relaxation": {"source": "a calculated one from the Alexandria database", "space_group": "R-3m", "cell": {"a": 3.069, "c": 27.401}, "sites": [["Ni", "3a", 0, 0, 0], ["Br", "3b", 0, 0, 0.5], ["F", "6c", 0, 0, 0.3697]]}}, "notes_on_the_results": {"notes": ["Through its 6 F, Ni shares edges with 6 Ni. That count leaves out Br.", "The strongest bonds, judged by their lengths, form layers, and the shortest contact between those is Br–F at 3.36 Å.", "The magnetic order is undecided, since the lowest states are too close to rank with confidence.", "Occupations of the d shells' natural orbitals, out of 1 for each spin, with U = 2.4 eV on Ni: Ni, majority 1.00 × 5 and minority 1.00 × 3, 0.11 × 2.", "The electrons with a U may settle in several states, and this is the lowest that a search found in this cell.", "The crystal comes out as a metal with its U, which suits insulators: a U favours moments, and an order of charges or orbitals that would open a gap can be missed."]}, "run_times": {"relaxation_and_ground_state": ["The learned potential PET-OMat, first guess at the structure, which DFT may not use (4 atoms): 10 s on 4 vCPUs (Intel Xeon).", "r²SCAN+U+rVV10 single point, 10 runs: from 5 s (4 atoms, 100 k-points, spin-polarised, light settings) to 17 s (4 atoms, 1,600 k-points, spin-polarised, light settings) on 4 vCPUs (Intel Xeon), summing to 97 s.", "r²SCAN+U+rVV10 single point, 5 runs (spin-polarised, light settings): from 8 s (8 atoms, 216 k-points) to 24 s (16 atoms, 400 k-points) on 16 vCPUs (Intel Xeon), summing to 70 s.", "r²SCAN+U+rVV10 search for the lowest filling of the orbitals, 2 runs (4 atoms, 49 k-points, spin-polarised, light settings): 7 to 12 s each on 4 vCPUs (Intel Xeon).", "r²SCAN+U+rVV10 relaxation, 4 runs (spin-polarised): from 12 s (4 atoms, 675 k-points, 2 steps) to 36 s (4 atoms, 3,456 k-points, 5 steps) on 16 vCPUs, summing to 96 s.", "r²SCAN+U+rVV10 single point with band energies (4 atoms, 3,456 k-points, bands at 338 k-points, spin-polarised): 29 s on 16 vCPUs (Intel Xeon).", "Together these used 60 vCPU-minutes."]}}